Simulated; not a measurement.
{"formula": "Ni2HfSnO6", "space_group": "R3", "property": "lattice thermal conductivity", "of": {"temperature_K": 300}, "method": {"name": "the phonons' Boltzmann equation with three-phonon, four-phonon and isotope scattering but none by spins, and wave-like tunnelling between branches, on forces from r²SCAN+U", "program": "The DFT code, phono3py 4.13 and FourPhonon 1.3, with our own scripts for the force constants", "known_error": "In our test of r²SCAN near 300 K on 44 crystals that are bonded in three dimensions, it lay typically 13% above single crystals' measured values and 50% above polycrystals', and one in ten was off by a factor of 2. None of those was a metal or a magnet, or held hydrogen."}, "notes": ["The conductivity is a mean over directions, for the perfect lattice as it is at 0 K, whether or not that survives to this temperature.", "The force constants were fitted to the forces in 142 randomly displaced supercells, with Born charges found by perturbation theory with PBEsol+U, on the crystal as relaxed in that, with a U of 6.2 eV on Ni.", "The forces are those of the ferrimagnetic state that was calculated, at 0 K. Heat that the spins carry is left out, and so is their scattering of phonons. That scattering would lower the lattice's part, above all where the spins are disordered. In our test at 300 K, MnF₂, MnO and MnTe, and NiO and Fe₂O₃ with a U, came out at 0.7 to 1.4 times their measured conductivities, but Cr₂O₃ at 3.4 times.", "The strongest bonds set the cubic forces' share, which says little of a loosely held atom.", "The carriers' medians are weighted by the heat that each mode carries, and that of the free path needn't be the product of the other two. These medians follow whichever modes still carry the heat, so more scattering can raise them.", "Branches are counted from the lowest at each wavevector.", "The phonons' mesh has 1,089 wavevectors, and a listed mode's share of the heat is that of all its equivalent wavevectors together. The modes nearest Γ also stand for the longer waves that the mesh misses, so their shares, and those of the lowest frequencies, depend on the mesh.", "Tunnelling between branches is in the conductivity, and is left out of the shares of the heat and of the medians.", "The crystal is taken as perfectly ordered, and any mixing of its elements on one kind of site, as in a solid solution, would usually lower the conductivity, and greatly if their masses differ widely.", "An element's sites are numbered in the order in which the structure lists them.", "The heat capacity and the diffusivity too are the vibrations' alone.", "Wavevectors q are in the reciprocal axes of the conventional cell.", "The values leave out spin–orbit coupling.", "The remaining notes are on the crystal's structure and ground state.", "In our tests on oxides of divalent Mn or Ni, the gap in r²SCAN with a U was mostly too narrow, by up to 1.8 eV.", "r²SCAN+U can choose the wrong magnetic order, or give one to a crystal that really has none."], "values": {"conductivity_W_per_m_K": 14, "conductivity_by_axis_W_per_m_K": {"a": 13, "b": 13, "c": 15}, "isotopically_pure_conductivity_W_per_m_K": 14, "conductivity_in_100_nm_grains_W_per_m_K": 6.3, "conductivity_by_axis_within_one_100_nm_grain_W_per_m_K": {"a": 6.2, "b": 6.2, "c": 6.6}, "frequency_below_which_heat_is_carried_in_100_nm_grains_cm-1": {"50%": 84, "90%": 212}, "percent_of_heat_by_the_lowest_three_branches_in_100_nm_grains": 82, "lattice_thermal_diffusivity_mm2_per_s": 4.8, "isochoric_heat_capacity_MJ_per_m3_K": 2.88, "heat_carriers": {"median_free_path_nm": 140, "median_speed_km_per_s": 3.2, "median_lifetime_ps": 29, "percent_of_heat_capacity_that_carries_half_the_heat": 0.46}, "frequency_below_which_heat_is_carried_cm-1": {"50%": 60, "90%": 118}, "percent_of_heat_by_frequency_cm-1": {"0 to 25": 9, "25 to 50": 36, "50 to 75": 22, "75 to 100": 18, "100 to 125": 6, "125 to 150": 2, "150 to 175": 1, "175 to 200": 1, "200 to 225": 2, "over 225": 4}, "percent_of_heat_by_branch": {"1": 40, "2": 23, "3": 28, "4": 1, "5": 1, "6": 1, "7 to 30": 6}, "modes_that_carry_the_most_heat": [{"branch": 3, "at": "q = (1/11, 0, 0)", "equivalent_wavevectors": 6, "frequency_cm-1": 43, "speed_km_per_s": 6.3, "lifetime_ps": 74, "percent_of_heat": 7.2}, {"branch": 1, "at": "q = (1/11, 0, 0)", "equivalent_wavevectors": 6, "frequency_cm-1": 22, "speed_km_per_s": 3.3, "lifetime_ps": 230, "percent_of_heat": 6.1}, {"branch": 1, "at": "q = (1/11, 0, 1/3)", "equivalent_wavevectors": 6, "frequency_cm-1": 32, "speed_km_per_s": 3.1, "lifetime_ps": 220, "percent_of_heat": 5.2}, {"branch": 1, "at": "q = (0, 1/11, 1/3)", "equivalent_wavevectors": 6, "frequency_cm-1": 33, "speed_km_per_s": 3.2, "lifetime_ps": 180, "percent_of_heat": 4.5}, {"branch": 3, "at": "q = (0, 0, 1/3)", "equivalent_wavevectors": 2, "frequency_cm-1": 47, "speed_km_per_s": 5.8, "lifetime_ps": 110, "percent_of_heat": 4.1}, {"branch": 2, "at": "q = (1/11, 0, 0)", "equivalent_wavevectors": 6, "frequency_cm-1": 25, "speed_km_per_s": 3.6, "lifetime_ps": 91, "percent_of_heat": 2.9}, {"branch": 3, "at": "q = (1/11, 0, 1/3)", "equivalent_wavevectors": 6, "frequency_cm-1": 64, "speed_km_per_s": 6.0, "lifetime_ps": 29, "percent_of_heat": 2.5}, {"branch": 2, "at": "q = (0, 1/11, 1/3)", "equivalent_wavevectors": 6, "frequency_cm-1": 35, "speed_km_per_s": 3.3, "lifetime_ps": 87, "percent_of_heat": 2.3}], "heat_capacity_weighted_anharmonic_linewidth_percent_of_frequency": 1.5, "cubic_forces_at_classical_thermal_displacements_percent_of_harmonic": 16, "four_phonon_percent_of_heat_carrying_phonons_scattering": 3, "tunnelling_percent_of_conductivity": 2}, "structure": {"cell": {"a": 5.216, "c": 14.177}, "sites": [["Ni", "3a", 0, 0, 0], ["Ni", "3a", 0, 0, 0.4973], ["Hf", "3a", 0, 0, 0.2036], ["Sn", "3a", 0, 0, 0.7012], ["O", "9b", 0.032, 0.6687, 0.2679], ["O", "9b", 0.0318, 0.3608, 0.7666]], "relaxed_in": "r²SCAN+U (U = 2.4 eV on Ni)", "starting_structure": "a calculated one from the Alexandria database"}, "ground_state": {"method": "r²SCAN+U", "program": "dft", "energy_above_hull_meV_per_atom": 44, "magnetic_order": "ferrimagnetic"}, "notes_on_the_results": {"notes": ["The conductivity would be 3% higher without four-phonon scattering, and unchanged in the relaxation-time approximation.", "Our own correction for the longest sound waves, which phono3py's mesh samples poorly, gives 16% of the conductivity.", "The grains' walls are taken to scatter every phonon. The conductivity in grains includes 0.24 W/(m K) of tunnelling, which was calculated again with the walls' scattering added to the modes' widths. The values by axis within one grain include tunnelling.", "By the fitted force constants, the lowest optical mode at Γ is 153 cm⁻¹, moving the atoms mostly along c, with 42% of its kinetic energy on Ni (36% on Ni2), 39% on Hf and 16% on Sn; and the lowest mode of the waves that double the cell, at q = (0, 1/2, 1), is 92 cm⁻¹, with 58% of its kinetic energy on Hf, 22% on Sn and 11% on Ni. A mode can be low because its atoms are heavy, so these shares needn't show which atom is held most loosely.", "A separate calculation of its harmonic spectrum, by frozen waves, found no imaginary mode at its own wavevectors.", "The remaining notes are on the crystal's structure and ground state.", "Its opposed Ni moments are equal, as in an antiferromagnet, and it counts as ferrimagnetic only because no symmetry relates their sites."]}, "run_times": {"this_property": ["Drawing of randomly displaced supercells: 1 s on 4 vCPUs (AMD EPYC).", "r²SCAN+U single point, 110 runs (spin-polarised): from 8 s (50 atoms, 6 k-points) to 45 s (50 atoms, 12 k-points) on 16 vCPUs, summing to 25 min.", "r²SCAN+U single point, 36 runs (30 atoms, spin-polarised): from 37 s to 60 s (both of those: 12 k-points) on 4 vCPUs (Intel Xeon), summing to 29 min.", "PBEsol+U single point, 2 runs (10 atoms, spin-polarised): 8 s (98 k-points) and 13 s (7×7×7 k-mesh) on 4 vCPUs (AMD EPYC).", "PBEsol+U relaxation (10 atoms, 98 k-points, spin-polarised, 5 steps): 26 s on 4 vCPUs (Intel Xeon).", "PBEsol+U single point with band energies (10 atoms, 7×7×7 k-mesh, bands at 92 k-points, spin-polarised): 14 s on 16 vCPUs (AMD EPYC).", "PBEsol+U single point with band energies (10 atoms, 7×7×7 k-mesh, bands at 33 k-points, spin-polarised): 35 s on 4 vCPUs (Intel Xeon).", "PBEsol+U DFPT permittivity and Born charges with their ground state (10 atoms, 98 k-points, further k-points of its own for the field's response, spin-polarised): 19 s on 16 vCPUs (AMD EPYC).", "phono3py and FourPhonon, phonon Boltzmann transport with three-phonon scattering and randomly sampled four-phonon processes, after a fit of force constants to given forces (10 atoms, 1,089 three-phonon q-points): 4.3 min on 16 vCPUs (AMD EPYC).", "Together these used 10 vCPU-hours."]}}